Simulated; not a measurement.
{"formula": "MgS", "space_group": "Pm-3n", "property": "spin–orbit splittings at the band edges", "method": {"name": "r²SCAN with spin–orbit coupling", "program": "dft", "known_error": "In our tests on 11 semiconductors with no atom heavier than tellurium, r²SCAN's split-off energies were typically 5% under the measured ones (in Carrier and Wei, arXiv:cond-mat/0403409), while its gaps are usually too narrow, and its spin splittings have had only one test against measurement (Sakano et al., arXiv:1205.3005)."}, "notes": ["The bands, and so the gap, were made self-consistent with spin–orbit coupling, with no atom moved.", "The crystal has an inversion, which with time reversal keeps every level twofold, so no band's spins are split.", "The remaining notes are on the crystal's structure and ground state.", "The gap in r²SCAN+rVV10 is typically 20 to 30% too narrow, by our tests."], "values": {"r²SCAN_gap_without_the_coupling_eV": 3.58, "r²SCAN_gap_with_the_coupling_eV": 3.57, "valence_top_at": "Γ", "conduction_bottom_at": "Γ", "valence_split_off_energy_eV": 0.019, "valence_spin_splitting_meV": 0, "valence_spin_splitting_coefficient_α_eV_Å": 0, "conduction_spin_splitting_meV": 0, "conduction_spin_splitting_coefficient_α_eV_Å": 0}, "structure": {"cell": {"a": 6.928}, "sites": [["Mg", "6c", 0.25, 0, 0.5], ["S", "6d", 0.25, 0.5, 0]], "relaxed_in": "r²SCAN+rVV10", "starting_structure": "a calculated one from the Alexandria database"}, "ground_state": {"method": "r²SCAN+rVV10", "program": "dft", "energy_above_hull_meV_per_atom": 173, "magnetic_order": "none"}, "notes_on_the_results": {"notes": ["Without the coupling, the valence edge at Γ is a threefold level. With it, the edge there is fourfold, counting spins, and a twofold level lies 19 meV lower, which is the split-off energy.", "Without the coupling, the conduction edge isn't a threefold level that lies clear of the other bands, so it gets no split-off energy.", "The remaining notes are on the crystal's structure and ground state.", "The crystal lies 173 meV per atom above another structure of this formula, a measured one (COD 9008672) in space group Fm-3m."]}, "run_times": {"this_property": ["r²SCAN single point, 2 runs (12 atoms): 7 s (32 k-points) and 11 s (108 k-points) on 4 vCPUs (Intel Xeon).", "r²SCAN single point with band energies, 3 runs (12 atoms, 32 k-points): from 8 s (bands at 2 k-points) to 13 s (bands at 19 k-points) on 4 vCPUs (Intel Xeon), summing to 30 s.", "r²SCAN+SOC single point with band energies (12 atoms, 32 k-points, with a search for the band edges over many further k-points): 8 s on 16 vCPUs (Intel Xeon).", "Together these used 5.3 vCPU-minutes."]}}